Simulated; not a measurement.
{"formula": "MnFeP2", "space_group": "P2_1/m", "property": "magnetic ground state among collinear orders", "method": {"name": "r²SCAN", "program": "our DFT code", "known_error": "On metals of V to Ni other than oxides and halides in our tests, it told rightly whether a magnet has a net moment or is an antiferromagnet in 82 of 96, made strong magnets' net moments 14% too large on average, and gave moments to 13 of 22 that have no magnetic order. Its competing phases and elements may have used any of our builds. Put on one zero, their energies agreed within 0.13 meV per atom in nine of ten, but about one magnetic run in fifty ended in another state."}, "notes": ["The moments are spins alone, and a site's is that within a sphere whose radius is about 0.4 of its atom's shortest bond.", "A label such as P2 counts that element's sites, in the structure's order.", "r²SCAN puts the magnetic metals Cr, Fe and Co too low in energy beside many of their compounds, so one that has been made can seem unstable, most of all where that element is among its competing phases.", "Plain r²SCAN's moments in the antiferromagnetic metals that we tested were about right where the measured ones are large, but 1 to 2 μB too high where those are about 2 μB or less. Plain r²SCAN also gives moments, small or large, to many metals that have no magnetic order."], "caution": "Some of these results are doubtful; see the notes after them.", "structure": {"cell": {"a": 5.193, "b": 3.145, "c": 5.798, "beta": 90.3}, "sites": [["Mn", "2e", 0.0032, 0.25, 0.1955], ["Fe", "2e", 0.5053, 0.25, 0.2989], ["P", "2e", 0.1944, 0.25, 0.5683], ["P", "2e", 0.6844, 0.25, 0.9288]], "relaxed_in": "r²SCAN", "starting_structure": "a calculated one from the Open Quantum Materials Database"}, "values": {"magnetic_order": "antiferromagnetic", "kind_of_order_is_decided_in_this_method": true, "net_moment_μB_per_formula_unit": 0.0, "site_moments_μB": {"Mn": [2.16, -2.16], "Fe": [1.14, -1.14], "P2": [0.06, -0.06]}, "list_of_orders": [{"order": "the ground state's order (spins opposed in half of the Fe–Mn pairs at 2.63 Å, none of the Fe–Fe pairs at 2.80 Å, 1/3 of the Fe–Mn pairs at 4.10 Å and all at 4.14 Å)", "energy_meV_per_magnetic_atom": -65}, {"order": "spins opposed in all of the Fe–Mn pairs at 2.63 Å, all of the Fe–Fe pairs at 2.80 Å, all of the Fe–Mn pairs at 4.10 Å and all at 4.14 Å (0.6 μB on Fe)", "energy_meV_per_magnetic_atom": -45}, {"order": "spins opposed in half of the Fe–Mn pairs at 2.63 Å, none of the Fe–Fe pairs at 2.80 Å, 2/3 of the Fe–Mn pairs at 4.10 Å and none at 4.14 Å", "energy_meV_per_magnetic_atom": -44}, {"order": "Fe opposed to Mn (spins opposed in all of the Fe–Mn pairs at 2.63 Å, none of the Fe–Fe pairs at 2.80 Å, all of the Fe–Mn pairs at 4.10 Å and all at 4.14 Å) (0.7 μB on Fe)", "energy_meV_per_magnetic_atom": -19.8}, {"order": "parallel spins (1.6 μB on Mn and 0.6 μB on Fe)", "energy_meV_per_magnetic_atom": 0}]}, "ground_state": {"method": "r²SCAN", "program": "our DFT code", "energy_above_hull_meV_per_atom": 18}, "repeats": [{"of": "relaxation and ground state", "report": ["VASP relaxed MnFeP₂ again in r²SCAN, from our DFT code's structure but with its own starting spins, with VASP's own PAW files and energies of the elements. Our DFT code's values are in brackets.", "It has space group P2_1/m, with a = 5.195 Å (5.193 Å), b = 3.147 Å (3.145 Å), c = 5.799 Å (5.798 Å), β = 90.34° (90.30°), and no atom shifted by more than 0.004 Å within the cell.", "Formation energy: −0.479 eV per atom (−0.486).", "Volume: 11.85 Å³ per atom (11.83).", "Gap: 0.00 eV (0.00).", "Net moment: 0.00 μB per formula unit (0.00).", "Largest site moment: 2.19 μB (2.16).", "Magnetism: antiferromagnetic, with no net moment. Spins are opposed in half of the Fe–Mn pairs at 2.67 Å and in none of the Mn–Mn pairs at 2.76 Å. The spins form (101) layers 1.5 to 2.3 Å apart, two up and two down. The moments within atomic spheres, whose radii are about 0.4 of each atom's shortest bond and so grow with it, are Mn ±2.19, Fe ±1.15, P2 ±0.06 μB.", "This is the lowest state found from 40 collinear starts. On one structure close to the final one, rougher runs with fewer k-points give the states these energies in meV per Mn or Fe atom, by the share of pairs that are opposed: this order (half of Fe–Mn at 2.67 Å, none of Mn–Mn at 2.76 Å and none of Fe–Fe at 2.81 Å), −88; none of Fe–Mn at 2.67 Å, none of Mn–Mn at 2.76 Å and all of Fe–Fe at 2.81 Å (0.8 μB on Fe), −52; Fe opposed to Mn (all of Fe–Mn at 2.67 Å, none of Mn–Mn at 2.76 Å and none of Fe–Fe at 2.81 Å) (0.9 μB on Fe), −32; parallel (0.7 μB on Fe), 0. With each relaxed and with the full k-points, this state lies 57 meV per Mn or Fe atom below parallel spins. The list leaves out further states, from −12.2 up."], "run_times": {"this_calculation": ["VASP, r²SCAN single point, 11 runs (8 atoms, light settings): from 86 s (48 k-points, spin-polarised) to 20 min (288 k-points, spin-polarised) on 4 vCPUs, summing to 2.0 h.", "VASP, r²SCAN single point, 43 runs (spin-polarised): from 3.3 min (8 atoms, 336 k-points, light settings) to 2.0 h (16 atoms, 180 k-points, light settings) on 16 vCPUs, summing to 18 h.", "The learned potential PET-OMat, finite-difference Hessian to precondition DFT's relaxation, 10 runs: from 8 s to 11 s (both of those: 8 atoms) on 4 vCPUs, summing to 91 s.", "VASP, r²SCAN relaxation, 10 runs (spin-polarised): from 9.2 min (8 atoms, 216 k-points, 3 steps) to 2.3 h (16 atoms, 108 k-points, 8 steps) on 16 vCPUs, summing to 7.1 h.", "VASP, r²SCAN single point with band energies (16 atoms, 240 k-points, bands at 857 k-points, spin-polarised): 90 min on 32 vCPUs (AMD EPYC).", "Together these used 457 vCPU-hours."]}}], "notes_on_the_results": {"notes": ["By their coarse meshes of k-points, the list's energies can be several meV off.", "Another structure of this formula, one from the Materials Project in space group Pmc2_1, lies 14 meV per atom below the crystal.", "Spins are opposed in half of the Fe–Mn pairs at 2.66 Å and in none of the Mn–Mn pairs at 2.76 Å. The spins form (101) layers 1.5 to 2.3 Å apart, two up and two down.", "This is the lowest state found from 32 collinear starts. The list's distances and energies, per Mn or Fe atom, are from rougher runs with fewer k-points, on the structure relaxed from parallel spins. With the two compared states relaxed and with the full k-points, this state lies 75 meV per Mn or Fe atom below parallel spins. The list leaves out further states, from −42 up."]}}